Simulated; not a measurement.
{"material": "amorphous Si₇₈B₁₃Ca₉ oxynitride with 10% N", "nominal_atomic_percent": {"B": 4.72, "Ca": 3.26, "N": 6.37, "O": 57.36, "Si": 28.29}, "how_its_cells_were_made": "The learned potential PET-MAD-S 1.6 cooled 6 melts of about 100 atoms (starting temperature 4300 to 4500 K) at 120 K/ps, with its pressure corrected to DFT's, to 45% of their starting temperature, and then to 300 K in a few ps. VASP, in r²SCAN+rVV10 without spin, then relaxed each glass's atoms and volume at 0 K. Springs kept the hot anions from pairing. So fast a quench leaves more disorder than a real glass has, and the composition may really crystallise or unmix.", "caution": "Some of these results are doubtful; see the notes after them.", "cells": 6, "density": {"method": "The volume that VASP's r²SCAN+rVV10 gave after the learned potential's quench.", "known_error": "It was 4% from the measured density (root mean square) in 45 oxide glasses and dense films.", "g_per_cm3": 2.4}, "thermal_conductivity": {"method": "Calculated by the harmonic theory of Allen and Feldman, in r²SCAN+rVV10 without spin, by our plane-wave PAW DFT code. That relaxed each cell's atoms again at its volume, to 0.003 eV/Å, and found its force constants by perturbation theory, at 500 eV and Γ. They were interpolated to 4×4×4 wavevectors, with the long-ranged forces of the Born charges. A mode's diffusivity sums its couplings to the others by the heat flux, and we gave that sum's delta function a Gaussian's standard deviation of 1.5 to 1.6 meV, which is four spacings of the lower half of the modes. The modes have Bose–Einstein statistics, and the structure is frozen at every temperature. Anharmonicity, the long free paths of sound waves, any electrons' heat and a film's interfaces are left out.", "known_error": "It usually reads low, and it failed its check on films. For about 55 bulk oxide glasses at room temperature, it gave a median 0.8 of the measured value, and 0.65 to 1.1 for eight in ten. About a quarter of those were measured as diffusivities, which we multiplied by our own heat capacities. For 19 oxide and nitride films the median was 0.8 too, but that range was 0.5 to 1.6, and it predicted the changes between one laboratory's films no better than assuming none. In–Zn and In–Ga–Zn oxides read 0.45 to 0.75, and no oxide of Hf or Zr could be checked. Other temperatures are nearly unchecked, and the cold values can be much lower still, as Si₃N₄'s was at 100 K.", "numerical_tests": "In tests on three to fourteen oxide cells each, other k-points, a higher cutoff or HSE06 moved the value at 300 K by under 2%. Twice the atoms moved Al₂O₃'s by 2%, and SiO₂'s by −1 ± 8%. VASP's force constants, with our own sum, agreed within 3% in two cells.", "at_300_k_w_per_m_k": 0.866, "its_standard_error_over_the_cells": 0.02, "by_cell_at_300_k_w_per_m_k": {"1": 0.91, "2": 0.835, "3": 0.93, "4": 0.855, "5": 0.804, "6": 0.859}, "thermal_diffusivity_at_300_k_mm2_per_s": 0.486, "by_temperature_w_per_m_k": {"100 K": 0.42, "150 K": 0.59, "200 K": 0.711, "250 K": 0.799, "300 K": 0.866, "400 K": 0.958, "500 K": 1.02, "600 K": 1.05}}, "minimum_thermal_conductivity": {"method": "Cahill and Pohl's formula, for comparison, with the speeds of sound from Voigt's averages of VASP's r²SCAN+rVV10 elastic constants. For those a learned potential proposed how the ions follow a strain.", "known_error": "For about 75 oxides and nitrides, the value at 300 K was a median 1.0 times the measured one, and 0.7 to 1.6 for eight in ten. Such cells' Young's moduli average about a fifth under the measured ones, so the speeds are probably a tenth low.", "longitudinal_and_transverse_speeds_km_per_s": [6.06, 3.57], "at_300_k_w_per_m_k": 1.1, "at_high_temperature_w_per_m_k": 1.3}, "thermodynamics": {"method": "Our harmonic sums over the same r²SCAN+rVV10 modes of our DFT code, at constant volume.", "known_error": "They weren't checked against measurements. They leave out anharmonicity, expansion, the glass transition and the configurational entropy.", "heat_capacity_j_per_g_k": {"100 K": 0.262, "150 K": 0.413, "200 K": 0.541, "250 K": 0.65, "300 K": 0.742, "400 K": 0.882, "500 K": 0.979, "600 K": 1.05}, "vibrational_entropy_at_300_k_j_per_k_and_mole_of_atoms": 13.9, "zero_point_energy_mev_per_atom": 105.0}, "vibrations": {"method": "Our sums over the same harmonic r²SCAN+rVV10 modes and Allen–Feldman diffusivities of our DFT code, with the cells pooled. A participation ratio is 1 where all atoms share a mode's energy equally.", "known_error": "They weren't checked against measurements. In four cells of various glasses, VASP's wavenumbers agreed within about 5 cm⁻¹ (root mean square). So small a cell describes the lowest band poorly, and overstates a localised mode's participation ratio.", "columns": ["per cent of the modes", "their mean diffusivity in mm²/s", "per cent of the conductivity at 300 K", "their mean participation ratio at Γ", "per cent of the infrared intensity at Γ, by the Born charges of every cell"], "by_wavenumber_per_cm": {"0 to 100": [5.5, 0.879, 16.7, 0.4, 0.2], "100 to 200": [12.0, 0.684, 27.4, 0.43, 0.8], "200 to 300": [11.9, 0.546, 20.2, 0.45, 1.6], "300 to 400": [12.2, 0.446, 15.0, 0.47, 3.7], "400 to 500": [11.3, 0.358, 9.8, 0.45, 8.8], "500 to 600": [6.2, 0.232, 3.0, 0.34, 3.1], "600 to 700": [5.8, 0.286, 2.7, 0.3, 3.2], "700 to 800": [6.8, 0.256, 2.3, 0.3, 5.6], "800 to 900": [5.8, 0.146, 0.9, 0.2, 9.4], "900 to 1000": [5.4, 0.113, 0.5, 0.13, 15.6], "1000 to 1100": [7.4, 0.196, 0.8, 0.18, 24.2], "1100 to 1200": [5.7, 0.254, 0.6, 0.17, 11.8], "1200 to 1300": [2.1, 0.15, 0.1, 0.07, 4.2], "1300 to 1400": [0.7, 0.078, 0.0, 0.03, 2.8], "1400 to 1500": [0.8, 0.089, 0.0, 0.03, 2.9], "1500 to 1600": [0.2, 0.023, 0.0, 0.02, 0.7], "1900 to 2000": [0.2, 0.041, 0.0, 0.02, 1.4]}}, "dielectric_response": {"method": "Perturbation theory in r²SCAN+rVV10 by our DFT code, on a shifted 2×2×2 mesh, with the ions' part from the harmonic modes at Γ. One soft mode can dominate that part in a cell, so these are medians over every cell.", "known_error": "These weren't themselves checked against measurements. In 356 oxide cells both constants were a median 2% above those of a method in VASP, whose static constant erred by about 25% against measured oxides. That one was 1.6 to 1.8 times too high for five of nine films with much La or Zr, and only 0.4 to 0.6 of the four highest measured constants, those of Nb₂O₅, SrTa₂O₆, LaLuO₃ and a bismuth borate.", "electronic_dielectric_constant": 2.42, "static_dielectric_constant": 5.02, "mean_born_charges_e": {"B": 2.07, "Ca": 2.35, "N": -1.93, "O": -1.66, "Si": 3.17}}, "notes_on_the_results": {"caution": ["In these cells, as last relaxed in r²SCAN+rVV10 by our DFT code, boron has only two neighbours within 2 Å at 4 of 28 sites. The learned potential's fast quench often leaves such atoms, which a real glass needn't have. In r²SCAN+rVV10, cells with them typically have a harmonic mode at 1,800 to 2,100 cm⁻¹, which cells without them lack."]}, "run_times": ["r²SCAN+rVV10 relaxation, perturbation theory with a field and Allen–Feldman sums in our DFT code, 6 runs (97 to 102 atoms): 385 to 469 s each on 16 vCPUs (AMD EPYC)."]}